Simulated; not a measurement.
{"formula": "BiMnSbO6", "space_group": "P4_2nm", "property": "plasma frequency and Fermi velocity", "method": {"name": "r²SCAN+U (U = 1.7 eV on Mn)", "program": "The DFT code and BoltzTraP2 26.3.1", "known_error": "In our tests on 28 metals, its plasma frequencies missed the measured ones by 13% in the median and were mostly too high, most of all in the magnets Fe and FeSn, at 1.7 and 2.6 times the measured."}, "notes": ["BoltzTraP2 interpolated the bands from 60 irreducible k-points. The sums over the Fermi surface are at 300 K, without spin–orbit coupling. The plasma frequency is Drude's, unscreened. All electrons are taken to have one mean free path λ, which isn't calculated. Correlations that make electrons heavier are left out.", "These figures depend on the U, and this method can leave a real Mott insulator metallic.", "These are the figures of the magnetic order that is given, and can change much with that order.", "The remaining notes are on the crystal's structure and ground state.", "r²SCAN+U can choose the wrong magnetic order, or give one to a crystal that really has none."], "caution": "The crystal's structure or ground state is in some doubt; see the notes after the results.", "structure": {"cell": {"a": 4.773, "c": 9.79}, "sites": [["Bi", "2a", 0, 0, 0], ["Mn", "2a", 0, 0, 0.3298], ["Sb", "2a", 0, 0, 0.6659], ["O", "4c", 0.1844, 0.1844, 0.5053], ["O", "4c", 0.197, 0.197, 0.8219], ["O", "4c", 0.2056, 0.2056, 0.1691]], "relaxed_in": "r²SCAN+U (U = 1.7 eV on Mn)", "starting_structure": "a calculated one from the Alexandria database"}, "values": {"plasma_frequency_eV": 2.21, "rms_fermi_velocity_1e5_m_per_s": 3.91, "resistivity_times_mean_free_path_1e-16_ohm_m2": 40.1, "lowest_plasma_frequency_eV": 1.11, "highest_plasma_frequency_eV": 2.59, "resistivity_times_mean_free_path_along_best_axis_1e-16_ohm_m2": 29.1, "resistivity_times_mean_free_path_along_worst_axis_1e-16_ohm_m2": 164}, "ground_state": {"method": "r²SCAN+U", "program": "dft", "energy_above_hull_meV_per_atom": 158, "magnetic_order": "antiferromagnetic", "kind_of_order_is_decided_in_this_method": false}, "notes_on_the_results": {"notes": ["The plasma frequency is 2.59 eV in the ab plane and 1.11 along c, with a root mean square of 2.21. On their own k-mesh, these sums have 0.15 states per eV and atom at the Fermi level.", "The resistivity times λ is 29.1 × 10⁻¹⁶ Ω m² in the ab plane and 164 along c, with a harmonic mean of 40.1.", "The remaining notes are on the crystal's structure and ground state.", "The crystal lies 158 meV per atom above another structure of this formula, one built by analogy with a form of BiMnTeO₆, in space group P-31c.", "The crystal comes out as a metal with its U, which suits insulators: a U favours moments, and an order of charges or orbitals that would open a gap can be missed."]}, "run_times": {"this_property": ["r²SCAN+U single point with band energies, 3 runs (36 atoms, 256 k-points, spin-polarised): from 60 s (bands at 27 k-points) to 6.1 min (bands at 320 k-points) on 16 vCPUs (AMD EPYC), summing to 8.6 min.", "BoltzTraP2, band interpolation and Boltzmann transport, 2 runs (36 atoms, 12 bands): 3 s (27 irreducible k-points) and 3 s (60 irreducible k-points) on 4 vCPUs (Intel Xeon).", "Together these used 2.3 vCPU-hours."]}}